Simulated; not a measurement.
{"formula": "Mo2C", "space_group": "P-31m", "property": "surface energy and work function", "of": {"face": "(1 1 -2 1)", "terminations": ["C, with 3 Mo at 0.96 Å beneath it as cut", "3 Mo, with 2 C at 0.19 Å beneath it as cut"]}, "method": {"name": "r²SCAN on a slab", "program": "dft", "known_error": "In our r²SCAN tests, work functions were 0.2 eV too low on average and up to 0.7 (37 faces of 16 crystals), and five elements' mean surface energies within 21% of measurement; compounds' are untested."}, "notes": ["The surface stress is rough: in our test on one face of a metal, it went from 0.8 to 1.9 N/m with the mesh and the thickness.", "The cut breaks 42.9 Mo–Mo (2.93 to 3.01 Å) and 14.3 Mo–C (2.10 to 2.11 Å) bonds per nm², for the two new faces together.", "The slab's two sides differ, so its energy and stress are their means, and any pair of numbers is in the order of the terminations.", "The slab is bare and stoichiometric. A learned potential (PET-OMat) chose its cut and starting positions, from which r²SCAN relaxed it, with its middle held. A reconstruction may have been missed, and no other thickness was tried."], "structure": {"cell": {"a": 5.216, "c": 4.751}, "sites": [["Mo", "6k", 0.3334, 0, 0.2481], ["C", "1a", 0, 0, 0], ["C", "2d", "1/3", "2/3", 0.5]], "relaxed_in": "r²SCAN", "starting_structure": "a calculated one from the Open Quantum Materials Database", "slab": {"atoms": 45, "thickness_A": 11.4, "surface_cell": {"a": 7.06, "b": 7.06, "gamma": 79.6}}}, "values": {"mean_surface_energy_J_per_m2": 2.52, "work_function_eV": [4.72, 4.66], "mean_tensile_surface_stress_averaged_over_directions_N_per_m": 1.7, "outer_atoms_move_out_from_slab_middle_A": [{"C": -0.27}, {"Mo": -0.23}]}, "measured": ["Measured on Mo2C (phase not stated): work function 4.74 eV."], "ground_state": {"method": "r²SCAN", "program": "dft", "energy_above_hull_meV_per_atom": 19, "magnetic_order": "none"}, "notes_on_the_results": {"notes": ["Another cut of this face gives 2.5 J/m².", "The remaining notes are on the crystal's structure and ground state.", "The crystal lies 19 meV per atom above another structure of this formula, one from the Materials Project in space group Pbcn."]}, "run_times": {"this_property": ["The learned potential PET-OMat, screening and relaxations of candidate slabs, 3 runs (at most 112 atoms): from 44 s (1 face) to 3.0 min (12 faces) on 16 vCPUs, summing to 4.6 min.", "r²SCAN relaxation in a fixed cell, 6 runs (cell with vacuum): from 55 s (27 atoms, 49 k-points, 5 steps) to 24 min (90 atoms, 18 k-points, 8 steps) on 16 vCPUs (AMD EPYC), summing to 40 min.", "r²SCAN single point, 12 runs: from 8 s (9 atoms, 1,694 k-points) to 5.3 min (90 atoms, 32 k-points, cell with vacuum) on 16 vCPUs, summing to 18 min.", "Together these used 17 vCPU-hours.", "These runs were for 6 cuts of its faces together."]}}